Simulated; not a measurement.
{"formula": "K2AgNp2Se6", "space_group": "P-1", "property": "band gap", "method": {"name": "HSE06, without phonons or spin–orbit coupling", "program": "dft", "known_error": "We have no test on such magnets, and in our tests on four magnetic dioxides of actinides HSE06 missed the measured gap by 0.3 eV on average."}, "notes": ["Whether the gap is direct is judged in the zone of the magnetic cell, which is twice as large as the crystal's primitive cell and folds its bands.", "HSE06 with spin–orbit coupling isn't set up here for magnets.", "Spin–orbit coupling, which is left out, splits a partly filled f shell, and may change this gap markedly.", "The remaining notes are on the crystal's structure and ground state.", "A partly filled 5f shell has several states in r²SCAN, and a calculation can end in one that is up to 0.1 eV per atom above the lowest, with another gap and another ranking of the magnetic orders. An order of the 5f electrons can distort a crystal far more here than it really does: in our tests it strained a cubic one by 3.5%.", "The ground state's moments on neptunium are the spins alone, without the orbital moments that spin–orbit coupling brings. The real moments on neptunium, and their order, may be quite different, or they may vanish.", "r²SCAN+rVV10 can give a metal moments that are too large, or that the real one lacks, and can choose the wrong order."], "caution": "The crystal's structure or ground state is in some doubt; see the notes after the results.", "structure": {"cell": {"a": 7.003, "b": 7.029, "c": 8.027, "alpha": 82.35, "beta": 74.17, "gamma": 62.01}, "sites": [["K", "2i", 0.158, 0.6825, 0.5056], ["Ag", "1a", 0, 0, 0], ["Np", "2i", 0.3329, 0.332, 0.9987], ["Se", "2i", 0.0601, 0.3378, 0.7996], ["Se", "2i", 0.2665, 0.9975, 0.1952], ["Se", "2i", 0.4289, 0.6417, 0.7865]], "relaxed_in": "r²SCAN+rVV10", "starting_structure": "a calculated one from the Alexandria database"}, "values": {"band_gap_eV": 0.53, "gap_type": "indirect", "least_direct_gap_eV": 0.57, "band_gap_with_spin_orbit_eV": null}, "ground_state": {"method": "r²SCAN+rVV10", "program": "dft", "energy_above_hull_meV_per_atom": 111, "band_gap_eV": 0.0, "band_gap_with_spin_orbit_eV": 0.0, "magnetic_order": "antiferromagnetic"}, "notes_on_the_results": {"notes": ["The structure was relaxed as a metal's, since r²SCAN+rVV10 leaves it no gap.", "The remaining notes are on the crystal's structure and ground state.", "The crystal's relaxation began in space group C2/m with 11 atoms in the primitive cell, and didn't keep that symmetry.", "Against the structure on which the magnetic orders were first compared, the lowest one's relaxation strains the crystal by up to 2.4% and shifts atoms by up to 0.11 Å.", "The ground state's Fermi level lies about 0.1 eV below a gap of about 0.6 eV, with 2 holes between them for every 22 atoms. r²SCAN puts the filled 5f levels of neptunium too high and the empty ones too low, which can close a gap."]}, "run_times": {"this_property": ["HSE06 single point with band energies, 4 runs (22 atoms, 18 k-points, spin-polarised): from 2.0 h (bands at 8 k-points) to 3.3 h (bands at 15 k-points) on 32 vCPUs, summing to 9.6 h.", "PBEsol+U single point, 2 runs (22 atoms, 4 k-points, spin-polarised): 50 to 87 s each on 4 vCPUs (Intel Xeon).", "PBEsol+U search for the lowest filling of the orbitals (22 atoms, 4 k-points, spin-polarised, light settings): 5.3 min on 4 vCPUs (Intel Xeon).", "Together these used 306 vCPU-hours."]}}